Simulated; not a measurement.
{"material": "amorphous Ge₆Te₈₃Se₁₁", "family": "selector and phase-change alloys", "design": {"base": "Te", "second": "Se", "second_percent": 11, "third": "Ge", "third_percent": 6, "fourth": null, "fourth_percent": 0}, "nominal_atomic_percent": {"Ge": 6.0, "Se": 11.0, "Te": 83.0}, "method": "A learned potential (a NEP) made 4 melts of about 100 atoms at 1400 K. The DFT code then cooled them on r²SCAN+rVV10's own forces, from 1200 to 300 K at 14 K/ps under 0.3 GPa, at Γ, with large-core PAW datasets, a cutoff of 300 eV, a smearing of 0.15 eV, steps of 10 fs and a loose convergence of the electrons. It then relaxed the atoms and the volume at 0 K, with its usual datasets. The load was chosen to bring six trial glasses near their measured densities when a learned potential cooled them. So fast a quench leaves more disorder than a real glass has, and the composition may really crystallise or unmix. The DFT code calculated the cells in r²SCAN+rVV10 at Γ, without spin. A cell counts as relaxed if no force is over 0.15 eV/Å. A learned potential proposes how the ions follow a strain or a field, and directions in which it slides are pinned. That can leave one cell's modulus a fifth too high. The moduli are Voigt's averages, an upper bound. Neighbours are counted within 0.4 Å of the sum of their covalent radii but not across four-membered rings, and their means are over the atoms. The mean bond length averages each kind of bond's median. The formation energy is from the elements' crystals, in the same build and at the same cutoff but on their own k-meshes, with no correction. The electrons' responses are plain r²SCAN's. ε∞ and the Born charges are by perturbation theory, on a shifted 2×2×2 mesh. The spectrum is the DFT code's, of independent electrons on a 2×2×2 mesh, with the empty bands raised by HSE06's shift. Tauc's line is fitted where α is 100,000 to 400,000 per cm. The index is at 1550 nm, from that spectrum alone. The index leaves out the defects' absorption, below the Tauc gap or under 0.25 eV in r²SCAN. From that cut up to the foot of the range of Tauc's fit, or to 0.2 eV above the cut if that is higher, ε₂ is capped by a curve of Tauc's form, (1 − cut/E)², which is scaled to meet the spectrum there, so that ε₂ falls to zero with no step. That shape is a choice. The index's standard error holds the cut and the cap still. A nearly gapless cell's index can be a fifth from the others'. The gap between a cell's HSE06 levels is left out where its gap at Γ in r²SCAN+rVV10 is under 0.25 eV, as such a cell may have a lower state with spin. In plain r²SCAN the mean gap of the cells whose HSE06 gaps are given is 0.62 eV at Γ, but 0.45 eV on the spectrum's mesh, so a gap at Γ can overstate a cell's band gap.", "check_against_measurements": "None of these values has been checked against measurements.", "density_g_per_cm3": {"mean": 5.468, "standard_error": 0.027, "cells": 4}, "youngs_modulus_gpa": null, "refractive_index": {"mean": 4.328, "standard_error": 0.121, "cells": 4}, "static_dielectric_constant": {"mean": 27.639, "standard_error": 3.518, "cells": 2}, "tauc_gap_ev": {"mean": 0.751, "standard_error": 0.057, "cells": 4}, "mean_coordination": {"mean": 2.285, "standard_error": 0.054, "cells": 4}, "mean_bond_length_angstrom": {"mean": 2.739, "standard_error": 0.01, "cells": 4}, "formation_energy_ev_per_atom": {"mean": 0.088, "standard_error": 0.003, "cells": 4}, "reuss_lower_bound_on_youngs_modulus_gpa": null, "neighbours": {"Ge": {"Se": {"number": 1.042, "median_distance_angstrom": 2.386}, "Te": {"number": 2.75, "median_distance_angstrom": 2.643}}, "Se": {"Ge": {"number": 0.568, "median_distance_angstrom": 2.386}, "Te": {"number": 1.432, "median_distance_angstrom": 2.61}}, "Te": {"Ge": {"number": 0.199, "median_distance_angstrom": 2.643}, "Se": {"number": 0.19, "median_distance_angstrom": 2.61}, "Te": {"number": 1.825, "median_distance_angstrom": 2.816}}}, "spectrum": {"note": "Near and below the gap it includes the defect states that so fast a quench leaves. There one cell's transition can dominate, and so coarse a mesh can exaggerate it.", "photon_energy_ev": [0.3, 0.8, 1.3, 1.8, 2.3, 2.8, 3.3, 3.8], "epsilon_2": [0.0, 1.439, 8.714, 16.012, 18.242, 17.363, 14.633, 10.537]}, "each_cells_hse06_gap_between_levels_at_gamma_ev": [0.857, 1.102, 0.725, null], "hse06_shift_of_the_spectrum_ev": 0.323, "each_cells_refractive_index": [4.268, 3.995, 4.511, 4.515], "notes_on_the_results": {"why_null": "Values of youngs_modulus_gpa and reuss_lower_bound_on_youngs_modulus_gpa that aren't known to be sound are left out.", "remarks": ["Cell 3 gave no response to a field. Its gap in r²SCAN is under 0.25 eV, at Γ or on a 2×2×2 mesh, which is too narrow for a response to a field.", "Cell 4 gave no response to a field. Its gap in r²SCAN is under 0.25 eV, at Γ or on a 2×2×2 mesh, which is too narrow for a response to a field.", "HSE06's highest filled and lowest empty levels at Γ may be a defect's.", "HSE06's shift is how much further apart it puts the six levels on each side of the gap, on average, than r²SCAN does.", "Tauc's line is fitted to the cells' mean r²SCAN spectrum of independent electrons, raised by HSE06's shift, where α is 100,000 to 400,000 cm⁻¹.", "The cells that have a spectrum have a mean density of 5.468 g/cm³.", "These cells' mean spectrum absorbs at the index's wavelength (α is about 10,000 cm⁻¹, before any cap), so that figure is the real part.", "The index depends on the place and the shape of its cut. With a linear ramp from 0.2 eV below the cut to 0.2 eV above it, in place of the cap, it would be 4.360."]}, "run_times": ["melt and quench on a learned NEP in LAMMPS, and an anneal on PET-MAD-S 1.6, of which only 4 hot melts are used here, 6 runs (100 atoms): 1,014 to 1,078 s each on 4 vCPUs (AMD EPYC).", "r²SCAN+rVV10 dynamics in the DFT code, for one of a quench's four stages, 16 runs (100 atoms): 185 to 242 s each on one H100.", "r²SCAN+rVV10 relaxation, 4 runs (100 atoms): 129 to 246 s each on 8 vCPUs (AMD EPYC, Intel Xeon).", "r²SCAN optical spectrum and HSE06 levels in the DFT code, 4 runs (100 atoms): 179 to 404 s each on 16 vCPUs (AMD EPYC, Intel Xeon).", "r²SCAN+rVV10 elastic constants in the DFT code, with the ions' moves proposed by the learned potential PET-MAD-S 1.6, 4 runs (100 atoms): 253 to 541 s each on 16 vCPUs (AMD EPYC, Intel Xeon).", "r²SCAN response to a field in the DFT code, 2 runs (100 atoms): 29 to 41 s each on one H100.", "r²SCAN+rVV10 force constants in the DFT code, along moves proposed by the learned potential PET-MAD-S 1.6, 2 runs (100 atoms): 123 to 183 s each on 16 vCPUs (AMD EPYC)."]}